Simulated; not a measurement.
{"formula": "Bi2Cu2O2TeSe", "space_group": "P4mm", "property": "Bader charges", "method": {"name": "r²SCAN, with Bader's analysis of the density", "program": "our DFT code", "known_error": "In our tests on over 100 crystals, our DFT code's and VASP's mean charges of an element differed by 0.01 e in the median, and by about 0.3 e at most, in perchlorates, where our DFT code's match a calculation with all the electrons."}, "notes": ["Sites are numbered by element in the order of the structure's list, and are given only where an element's atoms differ by 0.05 e or more.", "A Bader charge is not an oxidation state: in a salt it's usually smaller, and in an alloy it also counts how the atoms share the space.", "Our own script averages the atoms' charges, and gives any maximum of the density on a bond between two like atoms of a non-metal or metalloid to those atoms.", "The values leave out spin–orbit coupling.", "The remaining notes are on the crystal's structure and ground state.", "r²SCAN puts Cu's and Ag's filled d levels too high, so such a compound's gap is typically 0.6 to 1.1 eV too narrow, and can close.", "With spin–orbit coupling a gap in r²SCAN is usually too narrow, so it needn't be nearer the real one than the gap without."], "values": {"mean_charges_e": {"Bi": 1.72, "Cu": 0.32, "O": -1.24, "Te": -0.7, "Se": -0.9}, "charges_of_unlike_sites_e": {"Bi1": 1.78, "Bi2": 1.65}, "mean_basin_volumes_Å3": {"Bi": 19.5, "Cu": 13.7, "O": 12.6, "Te": 30.7, "Se": 25.2}}, "structure": {"cell": {"a": 3.973, "c": 9.343}, "sites": [["Bi", "1a", 0, 0, 0], ["Bi", "1b", 0.5, 0.5, 0.2642], ["Cu", "2c", 0.5, 0, 0.6536], ["O", "2c", 0.5, 0, 0.1286], ["Te", "1a", 0, 0, 0.4628], ["Se", "1b", 0.5, 0.5, 0.8128]], "relaxed_in": "r²SCAN", "starting_structure": "a calculated one from the Open Quantum Materials Database"}, "ground_state": {"method": "r²SCAN", "program": "our DFT code", "energy_above_hull_meV_per_atom": 24, "magnetic_order": "none"}, "run_times": {"this_property": ["Our DFT code, r²SCAN single point with Bader charges (8 atoms, 256 k-points): 15 s on 4 vCPUs (AMD EPYC)."]}}